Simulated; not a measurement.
{"formula": "CuSn2As3", "space_group": "Cc", "property": "Seebeck coefficient against doping and temperature", "of": {"carriers": "electrons"}, "method": {"name": "Boltzmann equation at a constant relaxation time, on r²SCAN's bands with spin–orbit coupling and without rVV10", "program": "The DFT code and BoltzTraP2 26.3.1", "known_error": "In our tests on six undoped semimetals at 300 K, it had the wrong sign in four, and missed the measured coefficients by 9 to 177 μV/K. In later tests with the DFT code on ScAs and WSi₂, whose bands overlap by over 1 eV, it had the right signs, and missed their small coefficients by up to 7 μV/K. In our tests on 18 doped crystals with gaps under 1 eV in r²SCAN, it missed 76 measured coefficients by 24 μV/K in the median, and nine in ten by under 100."}, "notes": ["BoltzTraP2 interpolated the bands from 734 k-points that symmetry leaves distinct, and misses further points near the edges by about 3 meV.", "Each mass is that of one parabolic band with as many electrons and the same conductivity or Seebeck coefficient. Those are of the electrons alone, and count the undoped crystal's own among them.", "The values without an axis are for grains of all orientations side by side. In so low a symmetry the axes are the conductivity's principal ones, which are found anew at each doping and temperature.", "While one sign of carrier conducts, the coefficient depends on how the relaxation time changes with energy, and not on its length. The second set of values has scattering in proportion to the density of states, which in doped crystals missed measurements by more, nearly always falling short, and sometimes had the wrong sign. Among undoped semimetals it had the measured sign in CoSi, NbP, NbAs, TaAs and ScAs, but on r²SCAN's bands not in Fe₂VAl.", "The highest power factor is sought among the dopings of 10¹⁷ to 10²¹ per cm³ that give the coefficient the carriers' own sign, and leave the Fermi level within 0.5 eV of the overlap.", "Doping only moves the Fermi level in the static crystal's bands, which is crude at 10²¹ per cm³. Phonon drag and polarons are left out, and whether the crystal can be so doped or so heated isn't calculated."], "caution": "Some of these results are doubtful; see the notes after them.", "values": {"net_doping_per_cm3": [1e+18, 1e+19, 1e+20, 1e+21], "seebeck_coefficient_microvolt_per_K": {"300 K": [-58, -116, -95, -24], "600 K": [-70, -90, -137, -48], "900 K": [-67, -77, -131, -73]}, "seebeck_coefficient_with_scattering_by_density_of_states_microvolt_per_K": {"300 K": [-10, -35, -60, 3], "600 K": [-41, -49, -80, 2], "900 K": [-53, -57, -75, -6]}, "seebeck_coefficient_by_axis_microvolt_per_K": {"best conducting": {"300 K": [-3, -75, -87, -25], "600 K": [-17, -39, -126, -50], "900 K": [-24, -34, -112, -75]}, "second": {"300 K": [-160, -171, -92, -28], "600 K": [-143, -152, -134, -56], "900 K": [-117, -122, -135, -83]}, "third": {"300 K": [-73, -138, -116, -18], "600 K": [-100, -122, -164, -38], "900 K": [-89, -100, -158, -58]}}, "conductivity_over_relaxation_time_1e18_per_ohm_m_s": {"300 K": [2.6, 3.1, 15, 100], "600 K": [7.0, 7.4, 15, 98], "900 K": [13, 13, 19, 92]}, "conductivity_over_relaxation_time_by_axis_1e18_per_ohm_m_s": {"best conducting": {"300 K": [4.4, 4.7, 20, 120], "600 K": [11, 11, 20, 110], "900 K": [18, 18, 23, 110]}, "second": {"300 K": [2.1, 3.0, 16, 94], "600 K": [6.2, 6.8, 16, 91], "900 K": [12, 12, 19, 86]}, "third": {"300 K": [1.3, 1.6, 9.4, 92], "600 K": [4.2, 4.5, 11, 88], "900 K": [9.1, 9.3, 14, 82]}}, "undoped_seebeck_coefficient_microvolt_per_K": {"300 K": -50, "600 K": -68, "900 K": -66}, "undoped_seebeck_coefficient_with_scattering_by_density_of_states_microvolt_per_K": {"300 K": -7, "600 K": -40, "900 K": -53}, "undoped_seebeck_coefficient_by_axis_microvolt_per_K": {"best conducting": {"300 K": 5, "600 K": -14, "900 K": -22}, "second": {"300 K": -157, "600 K": -142, "900 K": -116}, "third": {"300 K": -64, "600 K": -97, "900 K": -87}}, "undoped_conductivity_over_relaxation_time_1e18_per_ohm_m_s": {"300 K": 2.6, "600 K": 7.0, "900 K": 13}, "undoped_conductivity_over_relaxation_time_by_axis_1e18_per_ohm_m_s": {"best conducting": {"300 K": 4.4, "600 K": 11, "900 K": 18}, "second": {"300 K": 2.1, "600 K": 6.2, "900 K": 12}, "third": {"300 K": 1.3, "600 K": 4.2, "900 K": 9.0}}, "undoped_carriers_of_each_sign_per_cm3": {"300 K": 8.5e+18, "600 K": 2.9e+19, "900 K": 6.3e+19}, "fermi_level_above_the_conduction_band_bottom_eV": {"300 K": [0.02, 0.03, 0.12, 0.44], "600 K": [0.01, 0.02, 0.1, 0.42], "900 K": [0.01, 0.02, 0.08, 0.4]}, "conductivity_mass_in_electron_masses": {"300 K": [0.17, 0.18, 0.19, 0.28], "600 K": [0.19, 0.19, 0.2, 0.29], "900 K": [0.21, 0.21, 0.22, 0.31]}, "seebeck_mass_in_electron_masses": {"300 K": [0.69, 0.71, 0.74, 0.79], "600 K": [0.73, 0.73, 0.73, 0.81], "900 K": [0.74, 0.74, 0.75, 0.84]}, "highest_power_factor_over_relaxation_time_1e10_W_per_m_K2_s": {"300 K": 14, "600 K": 33, "900 K": 56}, "doping_at_that_power_factor_per_cm3": {"300 K": 7e+19, "600 K": 2e+20, "900 K": 4e+20}, "seebeck_coefficient_at_that_power_factor_microvolt_per_K": {"300 K": -112, "600 K": -113, "900 K": -108}, "overlap_of_these_bands_eV": 0.03}, "structure": {"cell": {"a": 7.182, "b": 12.439, "c": 7.197, "beta": 109.65}, "sites": [["Cu", "4a", 0, 0.0806, 0], ["Sn", "4a", 0.0051, 0.2447, 0.5132], ["Sn", "4a", 0.0246, 0.418, 0.0144], ["As", "4a", 0.353, 0.0829, 0.1248], ["As", "4a", 0.3941, 0.2626, 0.623], ["As", "4a", 0.4086, 0.4317, 0.1547]], "relaxed_in": "r²SCAN+rVV10", "starting_structure": "a calculated one from the Alexandria database"}, "ground_state": {"method": "r²SCAN+rVV10", "program": "dft", "energy_above_hull_meV_per_atom": 0, "magnetic_order": "none"}, "notes_on_the_results": {"notes": ["The undoped crystal's own electrons and holes change the coefficient by 10 μV/K or more up to 10¹⁹ per cm³ at 300 K, up to 10²⁰ at 600 K and up to 10²⁰ at 900 K, and the second set's often at heavier doping and lower temperature too. Those values hang on the overlap, and on giving electrons and holes the same relaxation time. r²SCAN can close a real gap.", "The bands have an overlap of 0.03 eV, against a gap or overlap of under 0.05 eV without spin–orbit coupling. A narrow gap or an overlap can change much with the method, and these results with it.", "Within 0.3 eV of their bottom, the conduction bands have minima at a point near k = (0.37, 1, −0.37) (2 valleys), at Γ (one valley, 0.04 eV higher), at the zone-boundary point k = (0, 1, 0) (one valley, 0.08 eV higher) and at Γ (one valley, 0.10 eV higher). Here k is in the reciprocal axes of the conventional cell. Valleys with a barrier of under 15 meV between them count as one.", "If the real crystal has a gap, even HSE06 may leave it too narrow or closed, since the structure was relaxed without one, which can move the bonds that set it.", "The undoped values hang on the overlap, and the coefficient above all on the assumption that electrons and holes have the same relaxation time.", "The remaining notes are on the crystal's structure and ground state.", "The ground state's bands, in r²SCAN+rVV10, touch or overlap only slightly, and that functional can close a real gap."]}, "run_times": {"this_property": ["r²SCAN single point, 2 runs (12 atoms): 18 s (32 k-points) and 38 s (135 k-points) on 4 vCPUs (AMD EPYC).", "r²SCAN single point with band energies, 3 runs (12 atoms, 84 k-points): from 18 s (bands at 34 k-points) to 25 s (bands at 151 k-points) on 16 vCPUs (AMD EPYC), summing to 63 s.", "r²SCAN single point with band energies (12 atoms, 84 k-points, bands at 6 k-points): 32 s on 4 vCPUs (AMD EPYC).", "r²SCAN+SOC single point with band energies, 6 runs (12 atoms, 4×4×4 k-mesh): from 88 s (bands at 46 k-points) to 3.6 min (bands at 193 k-points) on 16 vCPUs (AMD EPYC), summing to 15 min.", "BoltzTraP2, band interpolation and Boltzmann transport (12 atoms, 18 bands, 734 irreducible k-points): 37 s on 4 vCPUs (AMD EPYC).", "BoltzTraP2, band interpolation and search for valleys (12 atoms, 18 bands, 734 irreducible k-points): 29 s on 4 vCPUs (AMD EPYC).", "Together these used 4.3 vCPU-hours."]}}